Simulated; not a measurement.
{"formula": "KLi4Cu3Cl12", "space_group": "Im-3", "property": "band gap", "method": {"name": "HSE06, without phonons or spin–orbit coupling", "program": "The DFT code, with its own PAW data", "known_error": "In our tests on 44 magnetic insulators of 3d metals, HSE06 missed the measured gap, mostly an edge of absorption, by 0.7 eV on average, and was usually too wide."}, "notes": ["HSE06 can hold up moments and open a false gap in a compound of more than divalent copper that is really a metal.", "The remaining notes are on the crystal's structure and ground state.", "Without a U, r²SCAN can turn an insulating oxide or halide with moments into a metal.", "r²SCAN can give a metal moments that are too large, or that the real one lacks, and can choose the wrong order."], "caution": "The crystal's structure or ground state is in some doubt; see the notes after the results.", "structure": {"cell": {"a": 9.319}, "sites": [["K", "2a", 0, 0, 0], ["Li", "8c", 0.25, 0.25, 0.25], ["Cu", "6b", 0, 0.5, 0.5], ["Cl", "24g", 0, 0.1673, 0.3255]], "relaxed_in": "r²SCAN", "starting_structure": "a calculated one from the Alexandria database"}, "values": {"band_gap_eV": 0.4, "gap_type": "between opposite spins", "least_direct_gap_eV": null, "sizes_of_the_largest_moments_within_atomic_spheres_μB": {"Cu": 0.64}}, "ground_state": {"method": "r²SCAN", "program": "dft", "energy_above_hull_meV_per_atom": 45, "band_gap_eV": 0.0, "magnetic_order": "ferromagnetic", "kind_of_order_is_decided_in_this_method": false}, "notes_on_the_results": {"notes": ["The valence top is in the majority spin, and the conduction bottom in the other.", "By itself the majority spin has a gap of 0.46 eV, and the minority spin one of 0.62.", "The band edges were sought over the whole zone, but the least direct gap wasn't.", "HSE06's state is the lowest that the DFT code found in a search among other orbitals, spin states and valences, in the ground state's cell and magnetic order.", "It lies 2.6 meV per atom below the state that HSE06 reaches without a search, which has no gap.", "Atoms of Cu whose moments are alike in size in r²SCAN, at about 0.40 μB, have from 0.02 to 0.64 μB in it.", "Its electrons have less symmetry than the structure, which wasn't relaxed in that state.", "A distortion would probably widen the gap.", "The search can miss a lower state, and doesn't try orders of the charges or orbitals that need a larger cell.", "The gap is from a k-mesh of 32 points, and changes by under 1% on one of 99.", "The remaining notes are on the crystal's structure and ground state.", "The magnetic order is undecided, since the lowest states are too close to rank with confidence.", "The ground state's Fermi level lies less than 0.1 eV above a gap of about 0.4 eV, with 2 electrons between them for every 20 atoms, and less than 0.1 eV below a gap of about 0.9 eV, with 1 hole between them for every 20 atoms."]}, "run_times": {"this_property": ["HSE06 single point (20 atoms, 32 k-points, spin-polarised): 34 s on 16 vCPUs (Intel Xeon).", "HSE06 search for a lower state of the electrons (20 atoms, 32 k-points, spin-polarised): 6.4 min on 16 vCPUs (Intel Xeon).", "HSE06 single point with a search for the band edges (20 atoms, 32 k-points, spin-polarised): 88 s on 16 vCPUs (Intel Xeon).", "HSE06 single point with a search for the band edges, on a denser k-mesh (20 atoms, 99 k-points, spin-polarised): 4.1 min on 16 vCPUs (Intel Xeon).", "Together these used 3.3 vCPU-hours."]}}